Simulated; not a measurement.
{"material": "amorphous SiO₂/largely crystalline HfO₂ with an oxide layer of 75% Ce and 25% Eu", "family": "dipole layers between amorphous silica and largely crystalline hafnia", "design": {"dopant": "Eu", "codopant": "Ce", "share": 75}, "added_cations_1e14_per_cm2": {"Ce": 5.44, "Eu": 1.81}, "method": "Learned potentials made this structure. NEP89 quenched the two films, and PET-MAD relaxed them, and then, with every mass set to 25 u, melted the middle of the stack at 5000 K, held it at 3200 K for 4.5 ps, cooled it to 1400 K in 9 ps and then to 100 K, and relaxed it. r²SCAN in VASP at 420 eV (PAW, Γ point, dipole correction) then relaxed it for up to 12 steps, towards 0.12 eV/Å. Atoms tagged 0 stayed where the potentials put them, and those tagged 2 moved as one body. A threshold shift is the vacuum step of a blank, which is the same stack with a layer of HfO₂, less this stack's. The learned potential is poor for open 4f shells, so it melted Y in place of Eu, and only the DFT relaxation tells the two apart. There Eu is trivalent, with its 4f electrons held in the core, so their levels are left out of the gap. Our DFT code has no PAW file of Eu, Gd or Yb with 4f in the core, so VASP calculated these cells. The undoped ones are our DFT code's.", "check_against_measurements": "This method missed its check: for six elements, differences between mean shifts were 0.32 V off, where 0.25 was allowed and predicting no change gives 0.44. That supports a large change's direction, and not its size. The other quantities are unchecked. No measured shift was compared for Ce. No measured shift was compared for Eu.", "limits": "There is no silicon channel, gate metal or fixed charge, and the layer was put at the interface by hand. The potentials have no explicit long-range electrostatics. PET-MAD's energies favour large dipoles more than r²SCAN's do, so it probably exaggerates differences between layers. The slab's free faces can set its gap. The melt's height is fixed by an assumed volume for each oxide, which the added thickness mostly repeats.", "note": "This is one small glass. Its step scatters from glass to glass by 0.6 to 1.2 V, depending on the layer, so only the mean of many is a prediction. A state's shares are of its weight inside VASP's PAW spheres, and another division would give other shares.", "zero_of_the_shifts": "The blank only adds HfO₂ to HfO₂, which should shift nothing, yet its vacuum step lies 0.26 ± 0.05 V from that of the stack with no layer, for an unknown cause. So the zero of these shifts is unsure by about that much, and those from the blank were mostly more negative than the measured ones.", "threshold_shift_of_all_cells_V": {"mean": -0.483, "standard_error": 0.062, "cells": 123, "mean_from_the_stack_with_no_layer": -0.203}, "r2SCAN": {"vacuum_step_hafnia_less_silica_eV": -1.291, "slab_gap_eV": 1.16, "highest_filled_state_shares": {"Si": 0.0, "O": 0.95, "Hf": 0.05, "Eu": 0.0, "Ce": 0.0}, "lowest_empty_state_shares": {"Si": 0.0, "O": 0.02, "Hf": 0.0, "Eu": 0.0, "Ce": 0.98}, "threshold_shift_V": -1.014, "largest_force_left_eV_per_angstrom": 0.101, "dopants": {"Ce": {"effective_coordination_number": 4.77, "oxygen_bond_angstrom": 2.225, "share_of_its_oxygens_on_Si": 0.62, "share_of_its_oxygens_on_Hf": 0.46}, "Eu": {"effective_coordination_number": 4.7, "oxygen_bond_angstrom": 2.26, "share_of_its_oxygens_on_Si": 0.6, "share_of_its_oxygens_on_Hf": 0.4}}, "Si_O_Si_bridges": 36, "oxygens_on_one_Si": 25, "O_O_bonds": 0}, "structure_from_the_learned_potentials": {"cell_angstrom": [10.5, 10.5, 30.0], "elements": "Si O Si Si Si O O Si O O Si O O O O O Si O Si O O O O Si O Si Si O O O O Si O O O Si Si Si O O O Si Si Si Si O Si O O O O O O Si O O Si O O O O O O O O O Si O O Si O O Hf Hf O O O O Hf O Hf O O O O O O O Hf O O O O Hf Hf O O O Hf Hf O O Hf Hf O O O Hf O O O O O O O Hf Hf O Hf O O O O O O O O Hf O Hf O Hf Hf O O Hf O Hf O Hf O Hf Hf O O Eu Eu O O O O Ce O O O Ce O O O O Ce O O O Ce Ce Ce", "tags": "00010100000110000111010101100011010000111011011010101100001101001110101121222121112211121121222212212221221122112221221111221112121121122122111111111111111111111111111", "positions_angstrom": [[4.517, 4.554, 6.452], [3.075, 4.313, 7.146], [4.161, 9.939, 6.47], [8.021, 1.782, 17.14], [8.043, 7.101, 6.535], [4.188, 0.814, 10.509], [4.951, 3.144, 5.796], [3.866, 0.668, 8.95], [1.1, 3.578, 8.812], [8.564, 9.489, 8.901], [5.426, 1.963, 6.813], [2.692, 8.54, 12.933], [4.562, 3.362, 11.587], [9.339, 2.092, 8.541], [1.422, 2.11, 6.705], [8.844, 5.83, 5.939], [1.598, 0.598, 7.286], [5.629, 9.392, 19.067], [7.238, 1.359, 12.051], [6.398, 8.737, 10.141], [9.036, 8.365, 6.597], [7.656, 0.247, 17.103], [6.899, 2.22, 7.378], [4.942, 5.957, 14.967], [2.257, 0.732, 8.764], [5.527, 7.56, 10.802], [7.827, 9.505, 10.325], [7.51, 6.721, 8.033], [4.508, 1.939, 8.167], [8.569, 0.456, 6.644], [1.274, 0.109, 14.127], [1.937, 9.064, 14.269], [5.689, 4.797, 7.559], [0.314, 8.356, 14.042], [2.621, 10.382, 6.25], [6.006, 6.187, 8.332], [9.541, 4.578, 6.654], [8.461, 1.982, 7.159], [6.626, 2.636, 17.019], [5.791, 6.148, 9.941], [8.676, 8.809, 11.479], [9.264, 9.726, 7.434], [4.394, 1.744, 11.814], [8.719, 3.554, 14.879], [1.624, 3.633, 7.259], [3.144, 6.024, 12.166], [2.718, 7.491, 11.677], [5.227, 0.574, 5.998], [6.102, 7.174, 12.278], [0.638, 4.596, 6.395], [7.328, 2.932, 11.671], [5.017, 7.252, 7.611], [6.558, 6.359, 14.982], [5.149, 2.2, 17.638], [9.304, 4.631, 8.288], [4.519, 5.859, 5.461], [5.155, 7.275, 5.984], [0.322, 10.137, 7.478], [4.604, 5.217, 16.337], [7.487, 0.552, 10.675], [6.736, 7.377, 5.6], [10.217, 9.989, 16.574], [4.384, 8.617, 5.563], [4.37, 9.854, 8.109], [9.724, 3.266, 13.619], [9.827, 3.436, 10.764], [10.052, 4.115, 12.242], [8.979, 3.137, 6.137], [2.818, 3.516, 14.722], [10.008, 3.449, 9.173], [5.682, 1.075, 12.574], [1.263, 7.513, 11.013], [3.68, 2.961, 23.018], [2.032, 9.002, 19.726], [8.923, 1.55, 22.533], [3.682, 1.589, 24.493], [1.933, 4.079, 22.716], [7.22, 0.152, 20.974], [0.181, 2.964, 23.014], [7.201, 3.109, 20.953], [5.394, 3.748, 20.097], [3.479, 9.968, 14.881], [5.428, 1.55, 22.532], [3.678, 6.849, 24.464], [0.08, 2.852, 20.886], [5.955, 7.143, 18.017], [7.232, 7.64, 20.609], [1.935, 9.336, 22.704], [5.281, 7.347, 19.98], [3.147, 0.292, 20.323], [7.18, 4.41, 24.537], [1.355, 1.878, 16.137], [3.677, 4.407, 24.539], [0.183, 8.219, 22.985], [5.428, 5.557, 24.102], [8.929, 4.076, 22.722], [0.5, 0.417, 19.833], [3.686, 9.645, 24.523], [8.933, 0.294, 24.11], [3.037, 4.157, 12.817], [5.428, 4.077, 22.727], [0.182, 4.409, 24.531], [7.183, 8.216, 22.989], [1.949, 1.947, 20.403], [0.18, 6.849, 24.456], [5.426, 6.804, 22.51], [3.696, 2.915, 20.905], [9.241, 7.336, 19.806], [5.438, 9.334, 22.707], [1.932, 6.809, 22.506], [7.232, 3.763, 14.273], [4.501, 3.574, 18.23], [7.178, 1.591, 24.494], [0.184, 9.647, 24.523], [0.182, 1.59, 24.484], [8.891, 3.622, 19.964], [3.684, 8.216, 22.986], [7.178, 6.849, 24.465], [7.197, 8.908, 17.836], [0.528, 7.778, 18.678], [8.832, 2.117, 15.742], [1.245, 5.582, 16.75], [8.924, 6.805, 22.507], [7.187, 9.646, 24.528], [3.295, 7.81, 18.63], [4.157, 1.601, 16.534], [7.169, 4.464, 18.92], [1.932, 5.557, 24.095], [8.927, 4.74, 15.968], [7.178, 2.963, 23.02], [1.719, 2.56, 18.554], [9.166, 10.386, 20.792], [8.93, 5.557, 24.097], [4.795, 4.94, 13.714], [10.499, 8.61, 20.934], [5.435, 0.295, 24.111], [1.936, 1.553, 22.531], [2.787, 1.401, 14.842], [8.933, 9.334, 22.705], [1.936, 0.295, 24.109], [9.584, 5.41, 19.859], [0.69, 0.87, 17.71], [5.268, 0.149, 20.577], [4.722, 5.517, 20.174], [5.502, 1.553, 19.12], [10.048, 7.419, 12.21], [2.645, 3.94, 16.893], [1.99, 8.246, 15.749], [8.693, 9.388, 19.193], [8.167, 0.78, 13.225], [3.98, 7.997, 10.748], [6.976, 5.388, 17.05], [9.037, 5.409, 12.292], [8.515, 7.228, 17.76], [1.109, 4.424, 12.353], [6.174, 8.611, 14.129], [3.113, 1.806, 12.813], [5.928, 9.141, 16.191], [3.831, 8.475, 20.915], [9.036, 2.185, 18.385], [6.626, 4.733, 12.455], [8.134, 8.705, 14.621], [4.335, 7.439, 14.823], [2.174, 10.072, 17.97], [9.541, 10.394, 14.614], [3.839, 8.792, 16.846], [0.176, 7.208, 16.606]]}, "structure_after_r2SCAN": {"cell_angstrom": [10.5, 10.5, 30.0], "elements": "Si O Si Si Si O O Si O O Si O O O O O Si O Si O O O O Si O Si Si O O O O Si O O O Si Si Si O O O Si Si Si Si O Si O O O O O O Si O O Si O O O O O O O O O Si O O Si O O Hf Hf O O O O Hf O Hf O O O O O O O Hf O O O O Hf Hf O O O Hf Hf O O Hf Hf O O O Hf O O O O O O O Hf Hf O Hf O O O O O O O O Hf O Hf O Hf Hf O O Hf O Hf O Hf O Hf Hf O O Eu Eu O O O O Ce O O O Ce O O O O Ce O O O Ce Ce Ce", "tags": "00010100000110000111010101100011010000111011011010101100001101001110101121222121112211121121222212212221221122112221221111221112121121122122111111111111111111111111111", "positions_angstrom": [[4.517, 4.554, 6.452], [3.075, 4.313, 7.146], [4.161, 9.939, 6.47], [7.928, 1.944, 17.126], [8.043, 7.101, 6.535], [4.152, 0.856, 10.51], [4.951, 3.144, 5.796], [3.866, 0.668, 8.95], [1.1, 3.578, 8.812], [8.564, 9.489, 8.901], [5.426, 1.963, 6.813], [2.663, 8.722, 12.81], [4.498, 3.465, 11.513], [9.339, 2.092, 8.541], [1.422, 2.11, 6.705], [8.844, 5.83, 5.939], [1.598, 0.598, 7.286], [5.5, 9.584, 19.012], [7.126, 1.38, 12.018], [6.369, 8.725, 10.052], [9.036, 8.365, 6.597], [7.513, 0.427, 17.173], [6.899, 2.22, 7.378], [4.919, 6.144, 14.809], [2.257, 0.732, 8.764], [5.493, 7.583, 10.758], [7.77, 9.517, 10.289], [7.51, 6.721, 8.033], [4.508, 1.939, 8.167], [8.569, 0.456, 6.644], [1.253, 0.27, 14.008], [1.951, 9.231, 14.177], [5.689, 4.797, 7.559], [0.31, 8.542, 13.955], [2.621, 10.382, 6.25], [6.006, 6.187, 8.332], [9.541, 4.578, 6.654], [8.461, 1.982, 7.159], [6.563, 2.842, 16.946], [5.762, 6.146, 9.939], [8.576, 8.85, 11.5], [9.264, 9.726, 7.434], [4.306, 1.849, 11.77], [8.603, 3.606, 14.819], [1.624, 3.633, 7.259], [3.048, 6.163, 12.181], [2.674, 7.617, 11.607], [5.227, 0.574, 5.998], [6.08, 7.227, 12.231], [0.638, 4.596, 6.395], [7.301, 2.936, 11.607], [5.017, 7.252, 7.611], [6.548, 6.464, 14.888], [5.068, 2.436, 17.541], [9.304, 4.631, 8.288], [4.519, 5.859, 5.461], [5.155, 7.275, 5.984], [0.322, 10.137, 7.478], [4.444, 5.548, 16.212], [7.358, 0.543, 10.656], [6.736, 7.377, 5.6], [10.152, 10.131, 16.529], [4.384, 8.617, 5.563], [4.37, 9.854, 8.109], [9.654, 3.275, 13.595], [9.826, 3.423, 10.765], [9.986, 4.137, 12.227], [8.979, 3.137, 6.137], [2.719, 3.675, 14.633], [10.008, 3.449, 9.173], [5.574, 1.196, 12.569], [1.234, 7.611, 10.905], [3.575, 3.191, 22.902], [1.966, 9.178, 19.644], [8.818, 1.78, 22.417], [3.577, 1.819, 24.377], [1.828, 4.309, 22.6], [7.133, 0.376, 20.836], [0.076, 3.194, 22.898], [7.09, 3.314, 20.862], [5.298, 3.951, 20.009], [3.401, 10.13, 14.843], [5.324, 1.78, 22.416], [3.573, 7.079, 24.348], [-0.009, 3.042, 20.782], [5.834, 7.336, 17.958], [7.132, 7.836, 20.47], [1.83, 9.566, 22.588], [5.151, 7.536, 19.922], [3.055, 0.48, 20.234], [7.076, 4.639, 24.421], [1.257, 1.988, 16.026], [3.572, 4.637, 24.422], [0.079, 8.449, 22.868], [5.324, 5.787, 23.986], [8.824, 4.306, 22.606], [0.429, 0.605, 19.718], [3.582, 9.875, 24.406], [8.829, 0.524, 23.994], [2.971, 4.289, 12.757], [5.324, 4.307, 22.61], [0.078, 4.639, 24.415], [7.078, 8.446, 22.873], [1.865, 2.133, 20.317], [0.075, 7.079, 24.34], [5.321, 7.034, 22.394], [3.593, 3.122, 20.794], [9.155, 7.534, 19.76], [5.333, 9.564, 22.591], [1.828, 7.039, 22.39], [7.145, 3.785, 14.138], [4.459, 3.837, 18.112], [7.073, 1.821, 24.378], [0.08, 9.876, 24.406], [0.078, 1.82, 24.368], [8.796, 3.831, 19.916], [3.58, 8.446, 22.87], [7.073, 7.079, 24.349], [7.102, 9.085, 17.848], [0.445, 7.98, 18.621], [8.742, 2.191, 15.705], [1.055, 5.813, 16.63], [8.82, 7.035, 22.391], [7.082, 9.876, 24.412], [3.226, 7.939, 18.575], [4.091, 1.848, 16.419], [7.082, 4.663, 18.863], [1.827, 5.787, 23.979], [8.757, 4.811, 15.891], [7.073, 3.193, 22.903], [1.671, 2.688, 18.448], [9.081, 10.618, 20.688], [8.825, 5.787, 23.981], [4.754, 5.05, 13.624], [10.418, 8.828, 20.847], [5.331, 0.525, 23.995], [1.832, 1.782, 22.415], [2.731, 1.568, 14.787], [8.828, 9.564, 22.589], [1.831, 0.525, 23.992], [9.488, 5.611, 19.758], [0.69, 0.992, 17.639], [5.178, 0.396, 20.481], [4.618, 5.708, 20.068], [5.374, 1.781, 19.027], [10.03, 7.44, 12.172], [2.509, 4.183, 16.812], [1.982, 8.337, 15.618], [8.632, 9.558, 19.136], [7.974, 0.739, 13.231], [3.954, 8.03, 10.664], [6.89, 5.589, 17.014], [8.929, 5.401, 12.25], [8.412, 7.407, 17.716], [1.018, 4.554, 12.363], [6.311, 8.747, 14.062], [3.019, 1.956, 12.754], [5.939, 9.242, 16.11], [3.694, 8.648, 20.829], [8.916, 2.395, 18.365], [6.561, 4.766, 12.338], [8.262, 8.777, 14.679], [4.391, 7.656, 14.596], [2.143, 10.187, 17.863], [9.574, 10.555, 14.525], [3.821, 8.795, 16.745], [0.06, 7.516, 16.549]]}, "run_times": ["melt and quench of 2 cells with the learned potential PET-MAD, 64 runs (167 atoms): 2,068 to 5,262 s each on 4 vCPUs (AMD EPYC, Intel Xeon).", "r²SCAN relaxation in VASP, 128 runs (167 atoms): 1,281 to 13,931 s each on 16 vCPUs (AMD EPYC, Intel Xeon).", "HSE06 single point in VASP, 4 runs (167 atoms): 1,666 to 3,541 s each on 16 vCPUs (AMD EPYC, Intel Xeon)."]}